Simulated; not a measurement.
{"formula": "PbTiO3", "space_group": "P4mm", "property": "a dopant's or impurity's charge states, levels and formation energy", "of": {"defect": "interstitial Zn"}, "series": ["Guests between the atoms in PbTiO3 (P4mm)", "Zn between the atoms in different crystals"], "results": {"r²SCAN": {"method": {"name": "r²SCAN supercell at one k-point, searched from several starting structures in PBEsol, corrected for its size, and set against HSE06's band edges, with the energies of the states that are stable or nearly so from a larger supercell of 115 atoms", "program": "VASP 6.6.1 for the supercells and the alignment of the band edges, and our DFT code for the host's permittivities, gap in HSE06 and competing phases, with our own scripts for the search, the relaxations and the size correction", "known_error": "As it's run here, against 10 measured levels of interstitials (all in Si or Ge), this method was 0.08 eV off on average, or 7% of the gap (18% at worst), where guessing mid-gap is 27% off. Any that it didn't find in the gap (2) count as at its edge. That passed our mark. The tests of the method as it's run here weren't blind: the calculation, and our rules for which values count, were refined after results on those cases had been seen, though nothing was fitted to them. Formation energies were checked only for 8 interstitial 3d metals in Si, and were 0.43 eV (16%) from measured ones on average, and mostly too low.", "formation_energies": "They are VASP's, all lowered by 0.10 eV, which is our DFT code's difference from it on single points at a charge of +2, each with its own elements. That is because VASP's PAW files here are lighter."}, "values": {"host_band_gap_in_HSE06_eV": 3.06, "stable_charges": [2, 1, 0], "further_charges_may_be_stable": true, "transition_levels": [{"charges": "+2/+1", "rests_on": "the carrier's orbital in the distorted cell without it, which avoids self-interaction", "above_valence_band_eV": 2.86, "below_conduction_band_eV": 0.2}, {"charges": "+1/0", "above_valence_band_eV": null, "below_conduction_band_eV": null}], "formation_energy_with_fermi_level_at_valence_band_top_eV": {"+2": -1.37, "+1": 1.49, "0": null}, "formation_energy_with_fermi_level_in_mid_gap_eV": 1.68, "growth_for_these_energies": {"favours_the_defect": "most", "chemical_potentials_from_elements_at_0_K_eV": {"Zn": -0.61}, "in_equilibrium_with": ["elemental Pb", "solid ZnO from the Materials Project", "solid Zn₂Ti₃O₈ from the Materials Project"]}, "unpaired_electrons": {"+2": 0, "+1": 1}}, "bader_charges": {"method": "Bader's partition of r²SCAN's density in our DFT code, on VASP's structures and spins, in units of e. They are usually much smaller than formal charges.", "by_the_cell's_charge": {"+2": {"guest": 1.19, "nearest_neighbours": [{"element": "O", "count": 4, "mean_charge": -1.28, "in_the_perfect_crystal": -1.27}]}}}, "second_code": {"method": "Our DFT code repeated the stable states in r²SCAN as single points on VASP's structures and spins, with its own PAW files and its own energies of the elements. It then searched each for a lower electronic state, with the spin free and the atoms held. The structures, the band edges, any change in a larger supercell and any hydrogen-like estimate are taken from the first calculation, so those aren't checked. For a localised carrier only the closed shell at its structure was repeated, since its energy is taken from that.", "levels_above_valence_band": {"(+2/+1)": {"VASP_eV": 2.86, "dft_eV": 2.9, "difference_as_percent_of_the_gap": 1.3}}, "formation_energy_from_the_elements_in_mid_gap": {"VASP_eV": 1.17, "dft_eV": 1.07, "difference_as_percent": -8.8}, "search_by_charge": {"+2": "It found no state more than 0.05 eV lower."}}}, "HSE06": {"method": {"name": "HSE06 supercell at one k-point, with the atoms relaxed from where r²SCAN left them after a search in PBEsol, and corrected for its size, with r²SCAN's changes of energy in a larger supercell of 115 atoms", "program": "Our DFT code, after the semilocal runs in VASP 6.6.1, with our own scripts for the search, the relaxations and the size correction", "known_error": "As it's run here, against 9 measured levels of interstitials (all in Si or Ge), this method was 0.13 eV off on average, or 12% of the gap (28% at worst), where guessing mid-gap is 26% off. Any that it didn't find in the gap (2) count as at its edge. That missed our pass mark, since it lacked over a fifth of the levels. It gave no value for 1 more. The tests of the method as it's run here weren't blind: the calculation, and our rules for which values count, were refined after results on those cases had been seen, though nothing was fitted to them."}, "values": {"host_band_gap_eV": 3.12, "stable_charges": [2, 1, 0], "further_charges_may_be_stable": true, "transition_levels": [{"charges": "+2/+1", "above_valence_band_eV": 2.7, "below_conduction_band_eV": 0.41}, {"charges": "+1/0", "above_valence_band_eV": null, "below_conduction_band_eV": null}], "capture_of_a_carrier": {"charge_before": 1, "captures": "hole", "zero_phonon_line_eV": 2.7, "relaxation_energy_eV": 0.93, "mean_phonon_energy_meV": 80, "huang_rhys_factor": 11.6, "classical_barrier_to_nonradiative_capture_eV": 0.85, "emission_peak_if_radiative_eV": 1.78, "emission_width_at_300_K_eV": 0.67}}}, "DD-RSH-CAM": {"method": {"name": "DD-RSH-CAM supercell at one k-point, with the atoms relaxed from where r²SCAN left them after a search in PBEsol, and corrected for its size, with r²SCAN's changes of energy in a larger supercell of 115 atoms", "program": "Our DFT code, after the semilocal runs in VASP 6.6.1, with our own scripts for the search, the relaxations and the size correction", "known_error": "As it's run here, against 9 measured levels of interstitials (all in Si or Ge), this method was 0.23 eV off on average, or 20% of the gap (54% at worst), and mostly too high, where guessing mid-gap is 26% off. Any that it didn't find in the gap (2) count as at its edge. That missed our pass mark, since it lacked over a fifth of the levels. It gave no value for 1 more. The tests of the method as it's run here weren't blind: the calculation, and our rules for which values count, were refined after results on those cases had been seen, though nothing was fitted to them."}, "values": {"host_band_gap_eV": 3.86, "stable_charges": [2, 1, 0], "further_charges_may_be_stable": true, "transition_levels": [{"charges": "+2/+1", "above_valence_band_eV": 2.73, "below_conduction_band_eV": 1.13}, {"charges": "+1/0", "above_valence_band_eV": null, "below_conduction_band_eV": null}], "capture_of_a_carrier": {"charge_before": 1, "captures": "hole", "zero_phonon_line_eV": 2.73, "relaxation_energy_eV": 1.1, "mean_phonon_energy_meV": 80, "huang_rhys_factor": 13.8, "classical_barrier_to_nonradiative_capture_eV": 0.6, "emission_peak_if_radiative_eV": 1.63, "emission_width_at_300_K_eV": 0.73}}}}, "agreement": "The functionals r²SCAN, HSE06 and DD-RSH-CAM agree that this defect can turn positive (a donor level), and that it is stable at a charge of +2, +1 and 0. A level counts here however deep it is, and needn't dope the crystal. Further charges may be stable in each. The one level that can be compared is (+2/+1): r²SCAN, HSE06 and DD-RSH-CAM put it 93%, 87% and 71% of the way up their gaps, and differ by 22% of the gap. Levels that aren't settled in r²SCAN, HSE06 and DD-RSH-CAM are left out of this comparison, and may differ more. These results aren't independent: the hybrids start from r²SCAN's structures and spins, or from each other's, and try no other charge, and r²SCAN takes HSE06's band edges.", "formation_energy_from_the_elements_in_mid_gap": {"about": "The guest comes from its element at 0 K, and any atom that it replaces returns to its own, so no compound limits their chemical potentials. The Fermi level is in the middle of HSE06's gap, and each method has its own lowest charge there. The elements have r²SCAN's structures and magnetic orders in each method, but for weak moments and moves worth under 0.05 eV, and any change that r²SCAN found in a larger supercell is added in each. Unless it's noted otherwise, the r²SCAN and rev-vdW-DF2 values are VASP's, shifted by our DFT code's difference from it on single points in r²SCAN. The HSE06 value comes from the same code and supercells as its levels, with no dispersion forces. The rev-vdW-DF2 value comes from single points in VASP on r²SCAN's structures and spins, at each charge within 0.5 eV of the lowest in r²SCAN. HSE06's and rev-vdW-DF2's formation energies haven't been checked against measurements.", "r²SCAN": {"program": "VASP, shifted towards our DFT code", "charge": 2, "energy_eV": 1.07}, "HSE06": {"program": "our DFT code", "charge": 2, "energy_eV": 1.04, "by_charge_with_fermi_level_at_valence_band_top_eV": {"+2": -2.08, "+1": 0.62}}, "rev-vdW-DF2": {"program": "VASP, shifted towards our DFT code", "charge": 2, "energy_eV": 1.33}, "agreement": {"on_the_sign": "they agree", "spread_eV": 0.29, "spread_as_percent_of_the_mean_size": 25}}, "explaining_quantities": {"about": "These are for the first supercell, and the charges that came out stable, except those whose energy is only an estimate. Each functional relaxes from the last one's structure, and stops once it's predicted to gain under 8 meV more (16 in r²SCAN, after its first step), so distances may be a few hundredths of an Å off its own minimum, or still the last one's. One k-point can split bonds that should be equal, by as much as 6% for a soft centre in a narrow gap, and so a splitting of that size doesn't show a real distortion. A guest's move off its site may be false too. Orbitals are Kohn–Sham ones at the supercell's one k-point, which misses the band edges, and count from that functional's own valence-band top with no correction for the cell's charge, so they aren't transition levels. The nearest atoms needn't all be bonded.", "host_band_edges_on_r²SCAN's_structure_with_the_mean_potentials_aligned": {"r²SCAN": {"valence_band_top_eV": 0.0, "conduction_band_bottom_eV": 2.14}, "HSE06": {"valence_band_top_eV": -0.37, "conduction_band_bottom_eV": 2.69}}, "host_static_permittivity_in_r²SCAN_principal_values": [16.8, 52.2, 52.2], "r²SCAN": {"moments_and_shares": "within VASP's atomic spheres", "by_charge": {"+2": {"nearest_atoms_Å": {"O": [1.97, 1.97, 1.98, 1.98]}, "largest_move_of_a_host_atom_Å": 0.86, "the_cell's_moment_μB": 0, "highest_filled_orbital": {"eV": -0.42, "percent_on_the_guest": 12}, "lowest_empty_orbital": {"eV": 2.11, "percent_on_the_guest": 0}}, "+1": {"nearest_atoms_Å": {"O": [1.97, 1.98, 1.98, 1.98]}, "largest_move_of_a_host_atom_Å": 0.85, "percent_of_the_trapped_carrier_on_the_guest": 1}}}, "HSE06": {"moments_and_shares": "Hirshfeld's and Voronoi's, in our DFT code", "by_charge": {"+2": {"nearest_atoms_Å": {"O": [1.97, 1.98, 1.98, 1.98]}, "largest_move_of_a_host_atom_Å": 0.9, "the_cell's_moment_μB": 0, "highest_filled_orbital": {"eV": -0.53, "percent_on_the_guest": 2}, "lowest_empty_orbital": {"eV": 3.13, "percent_on_the_guest": 0}}, "+1": {"nearest_atoms_Å": {"O": [1.97, 1.98, 1.98, 1.99]}, "largest_move_of_a_host_atom_Å": 0.92, "the_cell's_moment_μB": 1, "moment_on_the_guest_μB": 0.01, "highest_filled_orbital": {"eV": 2.06, "percent_on_the_guest": 1}, "lowest_empty_orbital": {"eV": 3.22, "percent_on_the_guest": 0}}}}, "DD-RSH-CAM": {"moments_and_shares": "Hirshfeld's and Voronoi's, in our DFT code", "by_charge": {"+2": {"nearest_atoms_Å": {"O": [1.97, 1.98, 1.98, 1.98]}, "largest_move_of_a_host_atom_Å": 0.93, "the_cell's_moment_μB": 0, "highest_filled_orbital": {"eV": -0.55, "percent_on_the_guest": 1}, "lowest_empty_orbital": {"eV": 3.86, "percent_on_the_guest": 0}}, "+1": {"nearest_atoms_Å": {"O": [1.97, 1.97, 1.98, 1.99]}, "largest_move_of_a_host_atom_Å": 0.96, "the_cell's_moment_μB": 1, "moment_on_the_guest_μB": 0.01, "highest_filled_orbital": {"eV": 1.27, "percent_on_the_guest": 1}, "lowest_empty_orbital": {"eV": 3.95, "percent_on_the_guest": 0}}}}}, "structure": {"host": {"relaxed_in": "r²SCAN", "relaxed_by": "our DFT code", "cell": {"a": 3.842, "c": 4.483}, "sites": [["Pb", "1a", 0, 0, 0], ["Ti", "1b", 0.5, 0.5, 0.4515], ["O", "1b", 0.5, 0.5, 0.8398], ["O", "2c", 0.5, 0, 0.3487]], "starting_structure": "a measured one from the Crystallography Open Database"}, "defect_in_r²SCAN": {"supercell_vectors_Å": [[7.685, -3.842, 4.483], [3.842, 7.685, -4.483], [-3.842, 7.685, 4.483]], "the_16_nearest_atoms_from_the_guest_by_charge_Å": {"+2": [["O", 0.0, -1.95, -0.31], ["O", 1.94, 0.02, -0.35], ["O", -1.95, 0.02, -0.32], ["O", 0.0, 1.95, -0.34], ["Pb", 0.0, -0.01, 2.73], ["Ti", 1.99, -1.97, 0.03], ["Ti", -2.0, -1.96, 0.03], ["Ti", -1.98, 2.01, 0.06], ["Ti", 1.98, 2.01, 0.06], ["Pb", 0.0, 0.17, -2.85], ["O", 2.0, -1.97, 1.79], ["O", 1.98, 1.97, 1.82], ["O", -2.01, -1.97, 1.79], ["O", -1.97, 2.0, 1.81], ["O", -1.88, -1.86, -2.73], ["O", 1.88, -1.9, -2.72]], "+1": [["O", 0.05, 1.94, -0.35], ["O", 0.01, -1.96, -0.29], ["O", 1.95, 0.01, -0.33], ["O", -1.95, -0.09, -0.34], ["Pb", -0.02, 0.01, 2.74], ["Ti", -2.0, -1.94, 0.05], ["Ti", 1.98, -1.97, 0.05], ["Ti", -1.97, 1.99, 0.15], ["Ti", 1.97, 2.0, 0.07], ["Pb", 0.01, 0.15, -2.83], ["O", 1.99, -1.97, 1.8], ["O", -2.0, -1.96, 1.82], ["O", 1.98, 1.98, 1.84], ["O", -1.96, 1.99, 1.96], ["O", -1.88, -1.87, -2.71], ["O", 1.89, -1.91, -2.7]]}}}, "notes": {"on all the methods": ["Charges from +2 to 0 were calculated, in a supercell of 60 atoms whose images lie 9.7 Å apart. There, at one mean-value k-point, away from Γ, VASP relaxed 22 defect structures with PBEsol, and then, with r²SCAN, the best at each charge that the defect held. A relaxation stops, often at its first step in the second functional, once it is predicted to gain under 4 meV more in the first or 8 meV in the second (16 after its first step), and that gain is counted. One that runs out of steps may have up to 50 meV left. The size correction (after Kumagai and Oba) uses a static permittivity of 17 to 52 by axis. Of the structures in PBEsol, 12 began from random places, at a charge of +2. Where PBEsol left other forms near the best there, the lowest few were relaxed in r²SCAN too. That stage found no clearly lower state that is counted.", "Only its likeliest places and some random ones were calculated, so a lower one may have been missed.", "A guest that takes a host atom's site, and leaves that atom between the others, can count as this defect too, but the search often misses such forms. The values aren't compared with those of the two as separate defects, which may cost less.", "Only the nearest neighbours are listed, so longer bonds may be left out.", "Every value leaves out spin–orbit coupling, which in r²SCAN narrows the host's gap by 0.02 eV (1%).", "The host was relaxed with its symmetry kept. On a coarser k-mesh that both codes took, VASP's gap with the supercell's PAW files differs from our DFT code's in HSE06 by −0.065 eV (−2.1%), and in DD-RSH-CAM by −0.062 eV (−1.7%). The conduction-band bottom is set by our DFT code's gap, so depths below it from VASP's cells would change by as much against VASP's own.", "DD-RSH-CAM's share of exact exchange comes from the electronic permittivity in r²SCAN, and wasn't made self-consistent. Fitted to the screening in the random-phase approximation on r²SCAN's bands, its inverse range is 1.40 Å⁻¹.", "The search can still miss a lower structure. In 91 settled defects of a random sample, twelve further random starting structures at each charge that they held lowered the least energy at some Fermi level by over 0.1 eV in 11, in r²SCAN's first supercell. The median of those falls was 0.4 eV (17% of the gap), and the largest 1.9 eV. Counting unstable charges too, 27 of 424 states fell by over 0.1 eV. This record's values include no such further random structures.", "To scale any error here, 0.1 eV is 3.3% of this crystal's gap in HSE06. The tests and other runs of ours that the methods' notes cite mostly used earlier builds of the programs."], "on r²SCAN": ["Aligned by the mean electrostatic potential, HSE06's valence-band top lies 0.37 eV below r²SCAN's, and its conduction-band bottom 0.55 eV above r²SCAN's, whose gap is 2.14 eV with the supercell's settings. Unless it is said below, a deep level stays put while those edges move, so its depth changes by that edge's shift.", "With r²SCAN, VASP also relaxed the states that are stable or nearly so in a larger supercell, of 115 atoms whose images lie 12.2 Å apart, and corrected them likewise. That changed their energies by −0.02 eV at +2 and −0.16 eV at +1 with the electron trapped. The results include those changes, while the structures are the first cell's. Any other charge takes the change of the nearest one that was repeated without a trapped carrier. Counting from the valence-band top, the first cell alone gave (+2/+1) at 3.00 eV; (+1/0) not settled. A still larger cell might move (+2/+1) by up to as much again, either way.", "At the level (+2/+1) the electron is localised on a single Ti (one with 5 O neighbours), though it is at the point of spreading. Its energy is taken from the orbital that it fills, in the distorted cell with that orbital empty, since r²SCAN would spread it out, and moves with the conduction-band bottom from r²SCAN to HSE06. The level (+1/0) isn't given: a further electron may well be held like the one before it, but this method can't show how deeply. It isn't known whether the defect can turn negative.", "At a charge of +2, it has 4 O at 1.98 Å, and one Pb atom has moved 0.9 Å away from it. At a charge of +1 the defect has the localised electron. 71% of its orbital is on one Ti. The Ti's 5 bonds to O, of 1.76 to 2.03 Å, lengthen by between 0.05 and 0.11 Å.", "From its element at 0 K, whatever else that would form, it costs 0.61 eV less.", "At a charge of +1 the defect can capture a hole from the valence-band top, which frees 2.86 eV. Its luminescence isn't settled, since its relaxation energy depends too much on the supercell. The atoms then move, by 1.9 amu^½ Å in mass-weighted distance. Any error in HSE06's gap passes into these energies.", "These numbers aren't settled, and are only for information. With the Fermi level at the valence-band top, the formation energy came out at 4.53 eV or less at a charge of 0. A bound isn't a run's energy, but that of the next charge with a weakly bound carrier added.", "O₂ is taken as no richer than at 1000 K and 1 bar, and all else is at 0 K. With the Fermi level less than 0.69 eV above the valence-band top its energy is below zero, so it would form until it had pushed the Fermi level back.", "In such a compound of Pb and Ti, HSE06's gap may be too wide as well as too narrow, and the levels' depths err with it. The edges' error also passes into the formation energies of charged states, and of those with a shallow or localised carrier.", "The chemical potentials rest on energies at 0 K in r²SCAN, by our DFT code, of the elements, the host and any competing phases, each relaxed within its symmetry and searched for lower magnetic states in small cells. Those phases were picked from lists of known and predicted crystals by earlier calculations and learned potentials' estimates, so one may have been missed. Unmeasured cells that seem to be only the host with a little of the guest weren't counted.", "The potentials depend on a compound of which our lists have no measured structure. If it isn't really so stable, the defect would usually cost less."], "on HSE06": ["Our DFT code then relaxed the perfect cell and two of the defect's structures in HSE06, on the same lattice. The perfect cell's atoms moved by up to 0.04 Å, which gained 0.22 eV, and the defect's structures were given the same moves beforehand. The valence-band top and the gap of 3.12 eV are HSE06's by our DFT code for the crystal's own cell, whose atoms were relaxed likewise, but on a k-mesh and with its symmetry kept. That widened the gap by 0.06 eV.", "At each structure's end our DFT code searched for a lower electronic state, with the net spin free. The atoms were held in that search, so it can miss a state that is lower only once they have moved. For the states that count it found none more than 0.03 eV lower.", "With r²SCAN, VASP also relaxed the states that are stable or nearly so in a larger supercell, of 115 atoms whose images lie 12.2 Å apart, and corrected them likewise. That changed their energies by −0.02 eV at +2 and −0.16 eV at +1. HSE06 wasn't run in that cell, and its energies at those charges are given the same changes. A still larger cell might move a level by up to as much again, either way. Any other charge takes the change of the nearest one that was repeated without a trapped carrier. Where its own electron is spread and not trapped, that state takes the change of the one without it.", "As the Fermi level rises through the gap, the defect's charge goes from +2 to +1, then 0. (+2/+1) lies 2.70 eV above the valence-band top and 0.41 eV below the conduction-band bottom. (+1/0) isn't settled: at a charge of 0, a further electron may well be held like the one before it, but this method can't show by how much. It isn't known whether the defect can turn negative.", "Counting from the valence-band top, the study from r²SCAN's energies, in HSE06's gap of 3.06 eV on r²SCAN's structure, has (+2/+1) at 2.86 eV; (+1/0) not settled. That study's energy at a charge of +1 isn't plain r²SCAN's, whose self-interaction tends to spread a carrier. The trapped electron's energy is taken from its orbital, as calculated in the same structure without that carrier.", "At a charge of +2, it has 4 O at 1.98 Å, and one Pb atom has moved 0.9 Å away from it. At a charge of +1, with one unpaired electron and 73% of the atoms' spin on one Ti, it has 4 O at 1.98 Å, and one Pb atom has moved 0.9 Å away from it.", "The defect's own relaxation in HSE06 gained 0.04 eV at +2 and 0.10 eV at +1.", "At a charge of +1 the defect can capture a hole from the valence-band top, which frees 2.70 eV. The atoms then move, by 1.9 amu^½ Å in mass-weighted distance, and give 0.93 eV to phonons, so the emission peaks at 1.78 eV. Of that relaxation, 0.34 eV is the correction for the cell's size, mostly for the ions' polarisation beyond it. The motion and its forces are only those within the cell. By the forces that set off that motion, the phonons' mean energy is 80 meV, and so the Huang–Rhys factor is 12. That makes the band 0.64 eV wide at half its height in the cold, and 0.67 eV at 300 K. The two states' parabolas cross 0.85 eV up, which is the classical barrier to capture without light. Any error in HSE06's gap passes into these energies. Stiff modes rule the phonons' mean energy, so the Huang–Rhys factor is a lower bound. This hybrid's light, as it's calculated here, wasn't checked against measurement.", "In such a compound of Pb and Ti, HSE06's gap may be too wide as well as too narrow, and the levels' depths err with it."], "on DD-RSH-CAM": ["Our DFT code then relaxed the perfect cell and two of the defect's structures in DD-RSH-CAM, on the same lattice. The perfect cell's atoms moved by up to 0.05 Å, which gained 0.43 eV, and the defect's structures were given the same moves beforehand. The valence-band top and the gap of 3.86 eV are DD-RSH-CAM's by our DFT code for the crystal's own cell, whose atoms were relaxed likewise, but on a k-mesh and with its symmetry kept. That widened the gap by 0.10 eV. DD-RSH-CAM's share of exact exchange falls from 100% at short range to 17% at long range, which is the inverse of the crystal's electronic permittivity, and is half way between at 0.3 Å. Where a band edge is made of d levels whose shell isn't full, DD-RSH-CAM's gap can be far too wide: by 1 to 3 eV in the monoxides from MnO to NiO (Liu et al., 2020, J. Phys.: Condens. Matter 32, 015502). In our tests it is 0.7 eV too wide in TiO₂, whose shell is empty, and in LiCoO₂, whose cobalt has no moment, it is 6.5 eV where HSE06 gives 4.2.", "At each structure's end our DFT code searched for a lower electronic state, with the net spin free. The atoms were held in that search, so it can miss a state that is lower only once they have moved. For the states that count it found none more than 0.03 eV lower.", "With r²SCAN, VASP also relaxed the states that are stable or nearly so in a larger supercell, of 115 atoms whose images lie 12.2 Å apart, and corrected them likewise. That changed their energies by −0.02 eV at +2 and −0.16 eV at +1. DD-RSH-CAM wasn't run in that cell, and its energies at those charges are given the same changes. A still larger cell might move a level by up to as much again, either way. Any other charge takes the change of the nearest one that was repeated without a trapped carrier. Where its own electron is spread and not trapped, that state takes the change of the one without it.", "As the Fermi level rises through the gap, the defect's charge goes from +2 to +1, then 0. (+2/+1) lies 2.73 eV above the valence-band top and 1.13 eV below the conduction-band bottom. (+1/0) isn't settled: at a charge of 0, a further electron may well be held like the one before it, but this method can't show by how much. It isn't known whether the defect can turn negative.", "Counting from the valence-band top, the study from r²SCAN's energies, in HSE06's gap of 3.1 eV, has (+2/+1) at 2.86 eV; (+1/0) not settled. That puts (+2/+1) 0.20 eV below HSE06's conduction-band bottom. That study's energy at a charge of +1 isn't plain r²SCAN's, whose self-interaction tends to spread a carrier. The trapped electron's energy is taken from its orbital, as calculated in the same structure without that carrier.", "At a charge of +2, it has 4 O at 1.97 Å, and one Pb atom has moved 0.9 Å away from it. At a charge of +1, with one unpaired electron and 82% of the atoms' spin on one Ti, it has 4 O at 1.98 Å, and one Pb atom has moved 1.0 Å away from it.", "The defect's own relaxation in DD-RSH-CAM gained 0.06 eV at +2 and 0.14 eV at +1.", "At a charge of +1 the defect can capture a hole from the valence-band top, which frees 2.73 eV. The atoms then move, by 2.1 amu^½ Å in mass-weighted distance, and give 1.10 eV to phonons, so the emission peaks at 1.63 eV. Of that relaxation, 0.32 eV is the correction for the cell's size, mostly for the ions' polarisation beyond it. The motion and its forces are only those within the cell. By the forces that set off that motion, the phonons' mean energy is 80 meV, and so the Huang–Rhys factor is 14. That makes the band 0.70 eV wide at half its height in the cold, and 0.73 eV at 300 K. The two states' parabolas cross 0.60 eV up, which is the classical barrier to capture without light. Any error in DD-RSH-CAM's gap passes into these energies. Stiff modes rule the phonons' mean energy, so the Huang–Rhys factor is a lower bound. This hybrid's light, as it's calculated here, wasn't checked against measurement."]}, "run_times": ["HSE06 single point, with a search for lower states, in our DFT code, 2 runs (60 to 61 atoms): 127 to 646 s each on 8 vCPUs (Intel Xeon).", "HSE06 relaxation, with a search for lower states, in our DFT code, 3 runs (60 to 61 atoms): 222 to 725 s each on 8 vCPUs (AMD EPYC).", "HSE06 band edges of the host in our DFT code (5 atoms): 8 s on 16 vCPUs (AMD EPYC).", "HSE06 relaxation of the host's own cell in our DFT code (5 atoms): 46 s on 8 vCPUs (Intel Xeon).", "HSE06 band edges of the host in our DFT code (5 atoms): 23 s on 8 vCPUs (Intel Xeon).", "DD-RSH-CAM single point, with a search for lower states, in our DFT code, 2 runs (60 to 61 atoms): 354 to 418 s each on 8 vCPUs (AMD EPYC, Intel Xeon).", "DD-RSH-CAM relaxation, with a search for lower states, in our DFT code, 3 runs (60 to 61 atoms): 459 to 2,488 s each on 8 vCPUs (AMD EPYC, Intel Xeon).", "DD-RSH-CAM band edges of the host in our DFT code (5 atoms): 13 s on 16 vCPUs (AMD EPYC).", "DD-RSH-CAM relaxation of the host's own cell in our DFT code (5 atoms): 74 s on 8 vCPUs (Intel Xeon).", "DD-RSH-CAM band edges of the host in our DFT code (5 atoms): 29 s on 8 vCPUs (AMD EPYC).", "HSE06 single point of a reference in our DFT code (2 atoms): 28 s on 8 vCPUs (AMD EPYC).", "r²SCAN single point, with a search for lower states, in our DFT code, 3 runs (60 to 61 atoms): 53 to 119 s each on 8 vCPUs (Intel Xeon).", "r²SCAN single point of a reference in our DFT code (2 atoms): 6 s on 8 vCPUs (AMD EPYC)."]}